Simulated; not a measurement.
{"formula": "Mg2GeO4", "space_group": "Pnma", "property": "point defect", "of": {"defect": "interstitial H"}, "method": {"name": "HSE06 supercell at one k-point, with the atoms held where r²SCAN left them after a search in PBEsol, and corrected for its size", "program": "VASP 6.6.1, with our DFT code for the band gap and the permittivities, and pydefect 0.10.1 for the correction", "known_error": "This sort of defect wasn't checked systematically, but donors' levels deeper than 0.1 eV were 0.3 eV from measured ones on average, and anion vacancies' 0.5 eV."}, "notes": ["Charges from +1 to −1 were calculated, in a supercell of 112 atoms whose images lie 11.5 Å apart. There, at one mean-value k-point, away from Γ, VASP relaxed eleven defect structures with PBEsol, and then, with r²SCAN, the best at each charge that the defect held. A relaxation stops, often at its first step in the second functional, once it is predicted to gain under 4 meV more in the first or 8 meV in the second, and that gain is counted. One that runs out of steps may have up to 50 meV left. The size correction (after Kumagai and Oba) uses a static permittivity of 7.4 to 7.7 by axis.", "Only its likeliest places were calculated, so a lower one may have been missed. Only the nearest neighbours are listed, so longer bonds may be left out.", "The remaining notes are on the crystal's structure and ground state.", "A real form can lie above another if it is made at high pressure or temperature. DFT can also misrank two forms, as r²SCAN puts rutile above anatase, and hcp Co above bcc.", "The gap in r²SCAN is typically 20 to 30% too narrow, by our tests."], "caution": "Some of these results are doubtful; see the notes after them.", "structure": {"cell": {"a": 10.292, "b": 6.023, "c": 4.913}, "sites": [["Mg", "4a", 0, 0, 0], ["Mg", "4c", 0.2243, 0.25, 0.4928], ["Ge", "4c", 0.4053, 0.25, 0.9356], ["O", "4c", 0.06, 0.25, 0.7292], ["O", "4c", 0.4082, 0.25, 0.2883], ["O", "8d", 0.1647, 0.521, 0.2661]], "relaxed_in": "r²SCAN", "starting_structure": "a calculated one from the Materials Project"}, "values": {"host_band_gap_eV": 5.47, "stable_charges": null, "transition_levels": [{"charges": "+1/-1", "above_valence_band_eV": null, "below_conduction_band_eV": null}]}, "ground_state": {"method": "r²SCAN", "program": "our DFT code", "energy_above_hull_meV_per_atom": 18, "magnetic_order": "none"}, "notes_on_the_results": {"notes": ["VASP then ran HSE06 on three of the defect's structures and on the perfect cell, with the atoms held. Those are the states that were stable in r²SCAN or might become so, and the hybrid hasn't tested any other charge. The valence-band top is the perfect cell's highest level, moved by r²SCAN's step from its k-point to the true top, and the gap of 5.5 eV is HSE06's by our DFT code.", "As the Fermi level rises through the gap, the defect's charge seems to go from +1 to −1. (+1/−1) isn't settled: at a charge of 0, the study in r²SCAN, with self-interaction taken out, traps its electron, and the hybrid binds it less than that study does, and by under 0.6 eV if at all, on a structure from that study. Whatever that state's energy, the charges +1 and −1 cross 4.34 eV above the valence-band top and 1.13 eV below the conduction-band bottom, so the donor level is at least that deep. The charge of −1 may not be stable at all, since the state at a charge of 0 may lie lower.", "Counting from the valence-band top, the study from r²SCAN's energies, in the same gap, has (+1/0) at 4.13 eV; (0/−1) unsettled at 4.47 eV. That study's energy at a charge of 0 isn't plain r²SCAN's, whose self-interaction tends to spread a carrier. The trapped electron's energy is taken from its orbital, as calculated in the same structure without that carrier. Not all of that study's levels are settled.", "At a charge of +1, it has 1 O at 0.99 Å. At a charge of −1, it has 1 Ge at 1.54 Å.", "With self-interaction taken out, the study in r²SCAN traps an electron 1.34 eV from the conduction-band bottom, at a charge of 0. Methods can differ by half an eV or more on such a carrier, even on one structure.", "These further numbers aren't settled. A state at a charge of 0 isn't counted, since a carrier is bound less than in r²SCAN with its self-interaction taken out. If it is counted, then by HSE06's own states, at +1, 0 and −1, the metastable (+1/0) lies 0.56 eV below the conduction-band bottom.", "HSE06 often makes so wide a gap too narrow, by a few tenths of an eV or, in the widest, by over 2 eV, so levels may lie further from one edge or both than is given, and one just inside the true gap may be missed.", "The remaining notes are on the crystal's structure and ground state.", "The crystal lies 18 meV per atom above another structure of this formula, a measured one (COD 9010486) in space group Fd-3m."]}, "run_times": {"this_property": ["Our DFT code, r²SCAN single point (28 atoms, 36 k-points): 12 s on 4 vCPUs (AMD EPYC).", "Our DFT code, HSE06 single point (28 atoms, 16 k-points): 42 s on 16 vCPUs (AMD EPYC).", "Our DFT code, r²SCAN single point with band energies (28 atoms, 64 k-points, bands at 4 k-points): 22 s on 4 vCPUs (AMD EPYC).", "Our DFT code, r²SCAN DFPT Γ-point phonons, permittivity and Born charges with their ground state (28 atoms, 36 k-points, further k-points of its own for the field's response): 74 s on 16 vCPUs (AMD EPYC).", "pydefect, finite-size charge corrections, 16 runs: 2 to 3 s each on 4 vCPUs, summing to 37 s.", "Its runs, timed or not, include those on the perfect crystal, and the semilocal search for the defect's structures."]}}